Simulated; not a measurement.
{"formula": "Tl2CdSnTe4", "space_group": "I-42m", "property": "Seebeck coefficient against doping and temperature", "of": {"carriers": "electrons"}, "method": {"name": "Boltzmann equation at a constant relaxation time, on r²SCAN's bands with spin–orbit coupling and without rVV10", "program": "The DFT code and BoltzTraP2 26.3.1", "known_error": "In our tests on 18 doped crystals with gaps under 1 eV in r²SCAN, it missed 76 measured coefficients by 24 μV/K in the median, and nine in ten by under 100."}, "notes": ["BoltzTraP2 interpolated the bands from 187 k-points that symmetry leaves distinct, and misses further points near the edges by about 1 meV.", "Each mass is that of one parabolic band with as many electrons and the same conductivity or Seebeck coefficient. Those are of the electrons alone, and count the undoped crystal's own among them.", "The values without an axis are for grains of all orientations side by side.", "While one sign of carrier conducts, the coefficient depends on how the relaxation time changes with energy, and not on its length. The second set of values has scattering in proportion to the density of states, which in doped crystals missed measurements by more, nearly always falling short, and sometimes had the wrong sign.", "Doping only moves the Fermi level in the static crystal's bands, which is crude at 10²¹ per cm³. Phonon drag and polarons are left out, and whether the crystal can be so doped or so heated isn't calculated.", "The remaining notes are on the crystal's structure and ground state.", "Without spin–orbit coupling, a narrow gap in r²SCAN+rVV10 of a compound of Sb, Te, Hg or Tl can be too wide as well as too narrow."], "caution": "Some of these results are doubtful; see the notes after them.", "structure": {"cell": {"a": 8.507, "c": 7.221}, "sites": [["Tl", "4c", 0, 0.5, 0], ["Cd", "2a", 0, 0, 0], ["Sn", "2b", 0, 0, 0.5], ["Te", "8i", 0.1807, 0.1807, 0.2595]], "relaxed_in": "r²SCAN+rVV10", "starting_structure": "a measured one from the Crystallography Open Database"}, "values": {"net_doping_per_cm3": [1e+18, 1e+19, 1e+20, 1e+21], "seebeck_coefficient_microvolt_per_K": {"300 K": [-423, -235, -102, -34], "600 K": [-479, -355, -183, -64], "900 K": [-187, -358, -239, -89]}, "seebeck_coefficient_with_scattering_by_density_of_states_microvolt_per_K": {"300 K": [-345, -157, -26, -1], "600 K": [-365, -254, -86, -10], "900 K": [-36, -232, -140, -24]}, "seebeck_coefficient_by_axis_microvolt_per_K": {"a": {"300 K": [-425, -237, -105, -36], "600 K": [-458, -359, -187, -68], "900 K": [-128, -344, -244, -93]}, "c": {"300 K": [-419, -232, -98, -30], "600 K": [-514, -348, -176, -57], "900 K": [-327, -383, -231, -81]}}, "conductivity_over_relaxation_time_1e18_per_ohm_m_s": {"300 K": [0.13, 1.2, 10, 53], "600 K": [0.11, 0.95, 8.3, 49], "900 K": [0.45, 0.87, 6.8, 45]}, "conductivity_over_relaxation_time_by_axis_1e18_per_ohm_m_s": {"a": {"300 K": [0.11, 1.1, 9.3, 52], "600 K": [0.11, 0.88, 7.8, 49], "900 K": [0.47, 0.84, 6.5, 45]}, "c": {"300 K": [0.15, 1.5, 12, 54], "600 K": [0.12, 1.1, 9.3, 50], "900 K": [0.4, 0.92, 7.4, 45]}}, "undoped_seebeck_coefficient_microvolt_per_K": {"300 K": -340, "600 K": -187, "900 K": -137}, "undoped_seebeck_coefficient_with_scattering_by_density_of_states_microvolt_per_K": {"300 K": -288, "600 K": -54, "900 K": 6}, "undoped_seebeck_coefficient_by_axis_microvolt_per_K": {"a": {"300 K": -146, "600 K": -86, "900 K": -74}, "c": {"300 K": -801, "600 K": -442, "900 K": -296}}, "undoped_conductivity_over_relaxation_time_1e18_per_ohm_m_s": {"300 K": 0.00017, "600 K": 0.051, "900 K": 0.43}, "undoped_conductivity_over_relaxation_time_by_axis_1e18_per_ohm_m_s": {"a": {"300 K": 0.00018, "600 K": 0.054, "900 K": 0.46}, "c": {"300 K": 0.00015, "600 K": 0.043, "900 K": 0.36}}, "undoped_carriers_of_each_sign_per_cm3": {"300 K": 900000000000000.0, "600 K": 3.3e+17, "900 K": 3.5e+18}, "fermi_level_above_the_conduction_band_bottom_eV": {"300 K": [-0.06, 0.01, 0.11, 0.31], "600 K": [-0.19, -0.07, 0.07, 0.29], "900 K": [-0.25, -0.17, 0.01, 0.27]}, "conductivity_mass_in_electron_masses": {"300 K": [0.22, 0.23, 0.28, 0.53], "600 K": [0.29, 0.3, 0.34, 0.57], "900 K": [0.38, 0.38, 0.42, 0.63]}, "seebeck_mass_in_electron_masses": {"300 K": [0.58, 0.6, 0.8, 1.1], "600 K": [0.78, 0.79, 0.89, 1.1], "900 K": [0.92, 0.92, 0.97, 1.0]}, "highest_power_factor_over_relaxation_time_1e10_W_per_m_K2_s": {"300 K": 11, "600 K": 30, "900 K": 47}, "doping_at_that_power_factor_per_cm3": {"300 K": 1e+20, "600 K": 2e+20, "900 K": 3e+20}, "seebeck_coefficient_at_that_power_factor_microvolt_per_K": {"300 K": -93, "600 K": -134, "900 K": -156}, "with_a_coefficient_of_at_least_100_microvolt_per_K": {"highest_power_factor_over_relaxation_time_1e10_W_per_m_K2_s": {"300 K": 11}, "doping_at_that_power_factor_per_cm3": {"300 K": 1e+20}, "seebeck_coefficient_at_that_power_factor_microvolt_per_K": {"300 K": -101}}, "gap_of_these_bands_eV": 0.48}, "ground_state": {"method": "r²SCAN+rVV10", "program": "dft", "energy_above_hull_meV_per_atom": 0, "magnetic_order": "none"}, "notes_on_the_results": {"notes": ["The undoped crystal's own electrons and holes change the coefficient by 10 μV/K or more up to 10¹⁸ per cm³ at 600 K and up to 10¹⁹ at 900 K, and the second set's often at heavier doping and lower temperature too. Those values hang on the gap, and on giving electrons and holes the same relaxation time. r²SCAN usually makes a gap too narrow. HSE06 gives these bands a gap of 0.68 eV.", "The bands have a gap of 0.48 eV, against a gap of 0.55 eV without spin–orbit coupling.", "Within 0.3 eV of their bottom, the conduction bands have minima at a point near k = (0.5, 0.49, 0.26) (4 valleys), at a point near k = (0, 0, 0.81) (2 valleys, 0.07 eV higher) and at a point near k = (0.81, 0.19, 0) (4 valleys, in one spin–orbit branch, 0.15 eV higher). Here k is in the reciprocal axes of the conventional cell. Valleys with a barrier of under 15 meV between them count as one. Where the coupling parts the spins, a valley that is named for a point may lie beside it.", "The undoped values hang on the gap, and the coefficient above all on the assumption that electrons and holes have the same relaxation time. At 900 K the two sets disagree even in its sign, so the bands alone don't settle it. At 300 K they hold only for a perfect crystal, since a real one's defects can outnumber so few carriers.", "The highest power factor is sought among the dopings of 10¹⁷ to 10²¹ per cm³ that give the coefficient the carriers' own sign, and leave the Fermi level within 0.5 eV of the gap. At 300 K its coefficient is under 100 μV/K in size, so the carriers' own conduction of heat would leave a poor thermoelectric."]}, "run_times": {"this_property": ["r²SCAN single point, 2 runs (8 atoms): 10 s (32 k-points) and 15 s (144 k-points) on 4 vCPUs (AMD EPYC).", "r²SCAN single point with band energies, 3 runs (8 atoms, 5×5×5 k-mesh): from 13 s (bands at 10 k-points) to 27 s (bands at 59 k-points) on 4 vCPUs (AMD EPYC), summing to 55 s.", "r²SCAN+SOC single point with band energies, 4 runs (8 atoms, 4×4×4 k-mesh): from 17 s (bands at 28 k-points) to 33 s (bands at 82 k-points) on 16 vCPUs (AMD EPYC), summing to 93 s.", "BoltzTraP2, band interpolation and Boltzmann transport (8 atoms, 12 bands, 187 irreducible k-points): 6 s on 4 vCPUs (AMD EPYC).", "BoltzTraP2, band interpolation and search for valleys (8 atoms, 12 bands, 187 irreducible k-points): 4 s on 4 vCPUs (AMD EPYC).", "Together these used 31 vCPU-minutes."]}}